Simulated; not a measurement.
{"formula": "BaCu2S2", "space_group": "I4/mmm", "property": "lattice thermal conductivity", "of": {"temperature_K": 600}, "method": {"name": "the phonons' Boltzmann equation with three-phonon, four-phonon and isotope scattering, and wave-like tunnelling between branches, on forces from r²SCAN", "program": "The DFT code, phono3py 4.13 and FourPhonon 1.3, with our own scripts for the force constants", "known_error": "In our tests near 300 K, some in PBEsol, crystals that were too anharmonic for this method or had imaginary modes came out at 0.3 to 4 times the measured value."}, "notes": ["The crystal is taken as perfectly ordered, and any mixing of its elements on one kind of site, as in a solid solution, would usually lower the conductivity, and greatly if their masses differ widely.", "Wavevectors q are in the reciprocal axes of the conventional cell.", "The remaining notes are on the crystal's structure and ground state.", "A real form can lie above another if it is made at high pressure or temperature. DFT can also misrank two forms, as r²SCAN puts rutile above anatase, and hcp Co above bcc.", "r²SCAN puts Cu's and Ag's filled d levels too high, so such a compound's gap is typically 0.6 to 1.1 eV too narrow, and can close."], "caution": "Some of these results are doubtful; see the notes after them.", "values": {"conductivity_W_per_m_K": null}, "structure": {"cell": {"a": 3.888, "c": 12.639}, "sites": [["Ba", "2a", 0, 0, 0], ["Cu", "4d", 0, 0.5, 0.25], ["S", "4e", 0, 0, 0.3599]], "relaxed_in": "r²SCAN", "starting_structure": "a calculated one from the Materials Project"}, "ground_state": {"method": "r²SCAN", "program": "dft", "energy_above_hull_meV_per_atom": 19, "magnetic_order": "none"}, "notes_on_the_results": {"notes": ["The conductivity isn't settled, since in displacements as large as thermal motion's at 600 K the cubic forces are 39.8% of the harmonic ones, and we trust force constants of the lattice at rest only up to 30%. The fitted force constants give no imaginary phonon.", "Its phonons' widths are on average 35.3% of their frequencies, counting none as over 100%, where we trust this perturbation theory only up to 8%. Without four-phonon scattering, whose calculated rates are unsure once they are so high, the mean width would be 15.6%. The solution itself came to 0.69 W/(m K), as a mean over directions. That and the figures below may be far off, and count as no values. In our tests, crystals that were too anharmonic mostly came out at 0.4 to 0.9 times their measured conductivities, but CuI at 4 times. The force constants were fitted to the forces in 102 randomly displaced supercells, with Born charges found by perturbation theory with r²SCAN.", "By direction, the solution came to 0.70 W/(m K) in the plane of a and b, and 0.66 along c.", "The heat capacity is 2.14 MJ/(m³ K). In displacements as large as classical thermal motion's, the cubic forces are 40% of the harmonic ones. The strongest bonds set that figure, which says little of a loosely held atom. Over all the modes, most of which carry little heat, the phonons' widths are on average 35.3% of their frequencies, and would be 15.6% without four-phonon scattering. Four-phonon collisions make 36% of the scattering of those that carry the heat.", "Half of the heat is carried by phonons below 38 cm⁻¹, and nine tenths below 120, in a spectrum that reaches 296 and whose widest gap runs from 128 to 144. Half is carried by free paths of over 7.5 nm, in modes that hold 0.47% of the heat capacity. Half is carried by phonons that are faster than 2.3 km/s, and half by those that live longer than 2.8 ps. These medians follow whichever modes still carry the heat, so more scattering can raise them.", "By frequency, in steps of 25 cm⁻¹ from zero, the shares of the heat are 31, 31, 20, 3, 5, 0, 0, 2 and 4%, with 4% above 225. By branch, counted from the lowest at each wavevector, the first 6 carry 15, 31, 35, 1, 1 and 1%, and the other 9 together 16%.", "These are the 8 modes with the largest shares of the heat on this mesh of 2,890 wavevectors, each with its number of equivalent wavevectors, its frequency, speed and lifetime, and their joint share: branch 3 at q = (0, 0, 1/5), ×2, 24 cm⁻¹, 4.5 km/s, 33 ps, 7.8%; branch 3 at q = (1/17, 0, 0), ×4, 25 cm⁻¹, 4.8 km/s, 14 ps, 7.2%; branch 2 at q = (1/17, 0, 1/5), ×8, 19 cm⁻¹, 2.4 km/s, 19 ps, 4.3%; branch 3 at q = (1/17, 0, 1/5), ×8, 33 cm⁻¹, 4.3 km/s, 5.9 ps, 4.2%; branch 2 at q = (1/17, 1/17, 0), ×4, 22 cm⁻¹, 2.9 km/s, 14 ps, 2.2%; branch 3 at q = (1/17, 1/17, 0), ×4, 30 cm⁻¹, 4.1 km/s, 6.0 ps, 1.9%; branch 2 at q = (1/17, 1/17, 1/5), ×8, 24 cm⁻¹, 2.7 km/s, 7.0 ps, 1.8%; branch 3 at q = (2/17, 1/17, 1/5), ×16, 53 cm⁻¹, 3.8 km/s, 2.0 ps, 1.7%. The modes nearest Γ also stand for the longer waves that the mesh misses, so their shares, and those of the lowest frequencies, depend on the mesh. The four-phonon rates are sampled at random, so the lifetime and share of a mode that is scattered mostly that way can be far off.", "It would be 65% higher without four-phonon scattering, the same with one isotope of each element, and the same by relaxation times, which treat every collision as resisting the flow. Tunnelling between modes gives 28% of it, or 0.20 W/(m K), which is left out of the shares of the heat above. Our own correction for the longest sound waves, which phono3py's mesh samples poorly, gives 10% of the conductivity. In grains of 100 nm, whose walls scatter every phonon, it is 0.60 W/(m K), or 87% as much. Of the heat in those grains, tunnelling aside, half is carried below 47 cm⁻¹ and nine tenths below 190, and the lowest three branches carry 77%. With the bulk crystal's tunnelling, the conductivity within such a grain is 0.64 W/(m K) along a, 0.64 along b and 0.54 along c. Tunnelling isn't calculated again for the mean values without four-phonon scattering, with one isotope of each element and in grains, but is held at 0.20 W/(m K).", "By the fitted force constants, the lowest optical mode at Γ is 72 cm⁻¹, moving the atoms mostly perpendicular to c, with 53% of its kinetic energy on Ba and 45% on Cu; and the lowest mode of the waves that double the cell, at the zone-boundary point q = (0, 0, 1), is 50 cm⁻¹, moving the atoms mostly perpendicular to c, with 82% of its kinetic energy on Cu and 18% on S.", "At 600 K its phonons are strongly damped. Heat then also shifts their frequencies, which is left out, and can change the value by a third or more.", "A separate calculation of its harmonic spectrum, by frozen waves, found no imaginary mode at its own wavevectors.", "The remaining notes are on the crystal's structure and ground state.", "The crystal lies 19 meV per atom above another structure of this formula, one from our own calculations in space group P2_1/c.", "Another structure of this formula, a measured one (COD 1521193) in space group Pnma, lies 9 meV per atom below the crystal."]}, "run_times": {"this_property": ["Drawing of randomly displaced supercells: 1 s on 4 vCPUs (AMD EPYC).", "r²SCAN single point, 98 runs: from 10 s (25 atoms, 2×2×2 k-mesh) to 40 s (30 atoms, 12 k-points) on 4 vCPUs (AMD EPYC), summing to 35 min.", "r²SCAN single point, 8 runs (30 atoms): from 13 s (18 k-points) to 25 s (36 k-points) on 16 vCPUs (AMD EPYC), summing to 2.3 min.", "r²SCAN DFPT permittivity and Born charges with their ground state (5 atoms, 400 k-points, 2,025-point k-mesh for the density and further k-points of its own for the field's response): 30 s on 16 vCPUs (AMD EPYC).", "phono3py and FourPhonon, phonon Boltzmann transport with three-phonon scattering and randomly sampled four-phonon processes, after a fit of force constants to given forces (5 atoms, 2,890 three-phonon q-points): 2.4 min on 16 vCPUs (AMD EPYC).", "Together these used 3.7 vCPU-hours."]}}